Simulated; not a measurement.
{"formula": "Y2Au3Al4Si2", "space_group": "Cmmm", "property": "relaxed structure and formation energy", "method": {"name": "r²SCAN", "program": "our DFT code", "known_error": "On alloys and other crystals with few anions or none in our tests, it missed measured formation enthalpies by 0.05 eV per atom and volumes by 1.5% on average. Its competing phases and elements may have used one too. Put on one zero, their energies agreed within 0.13 meV per atom in nine of ten, but about one magnetic run in fifty ended in another state."}, "notes": ["A learned potential took the relaxation's first steps, and DFT finished it. No distortion of lower symmetry was looked for, except any that an order of spins or orbitals brings, so the crystal may be unstable against one.", "The values with spin–orbit coupling rest on a further run, with no atom moved. All the others leave it out. In our tests on six compounds, our DFT code and VASP differed by 0.01 eV per atom on average in the coupling's effect on the formation energy.", "The hull is built from a list of measured and predicted phases of these elements, in the same method. Most of those were relaxed by a learned potential and then loosely by DFT, which in a few left the potential's cell as it was.", "In our tests the cohesive energies of 22 transition metals missed by 0.4 eV per atom on average, and a compound carries its elements' errors in proportion.", "The states at the Fermi level are averaged over about 0.1 eV.", "A label such as Au1 counts that element's sites, in the structure's order.", "Our list of phases has no other structure of this formula, so none was compared."], "values": {"formation_energy_eV_per_atom": -0.727, "energy_above_hull_meV_per_atom": 0, "cohesive_energy_eV_per_atom": 4.56, "band_gap_eV": 0.0, "states_at_fermi_level_per_eV_per_atom": 0.29, "unenhanced_sommerfeld_coefficient_mJ_per_K2_per_mol_of_atoms": 0.69, "density_g_per_cm3": 7.41, "volume_Å3_per_atom": 19.0, "magnetic_order": "none", "formation_energy_with_spin_orbit_eV_per_atom": -0.762, "band_gap_with_spin_orbit_eV": 0.0, "states_at_fermi_level_with_spin_orbit_per_eV_per_atom": 0.29, "dimensions_of_bonding": 3, "is_polar": false, "nearest_neighbours_Å": {"Si–Si": 2.4, "Au–Si": 2.41, "Au–Al": 2.57, "Y–Si": 3.07}, "neighbours": {"Y": "6 Si (2 at 3.07 and 4 at 3.15 Å), 4 Au at 3.22 Å and 4 Al (2 at 3.46 and 2 at 3.51 Å)", "Au1": "8 Al at 2.58 Å [cube]", "Au2": "1 Si at 2.41 Å, 4 Al at 2.57 Å and 4 Y at 3.22 Å", "Al1": "4 Au (2 at 2.57 and 2 at 2.58 Å), 5 Al (4 at 2.95 and 1 at 3.01 Å) and 2 Y at 3.51 Å", "Al2": "4 Au (2 at 2.57 and 2 at 2.58 Å), 5 Al (4 at 2.95 and 1 at 3.09 Å) and 2 Y at 3.46 Å", "Si": "2 Si at 2.40 Å, 1 Au at 2.41 Å and 6 Y (2 at 3.07 and 4 at 3.15 Å)"}, "shortest_distances_of_other_pairs_Å": {"Y–Y": 3.97}, "lowest_mixture_of_other_formulas": [{"formula": "Y2Au5Al8Si2", "space_group": "Cmmm", "share_of_atoms": 0.626, "formation_energy_eV_per_atom": -0.639, "structure_is_by_analogy": true}, {"formula": "Y3Au2Si4", "space_group": "C2/m", "share_of_atoms": 0.177, "formation_energy_eV_per_atom": -0.88, "structure_is_from": "OQMD"}, {"formula": "Y3Au4Al7", "space_group": "C2/m", "share_of_atoms": 0.138, "formation_energy_eV_per_atom": -0.75, "structure_is_from": "Alexandria"}, {"formula": "Y2AuSi3", "space_group": "Fmmm", "share_of_atoms": 0.059, "formation_energy_eV_per_atom": -0.846, "structure_is_from": "OQMD"}], "energy_above_that_mixture_meV_per_atom": -18}, "structure": {"cell": {"a": 4.203, "b": 24.017, "c": 4.142}, "sites": [["Y", "4i", 0, 0.1798, 0], ["Au", "2a", 0, 0, 0], ["Au", "4j", 0, 0.3743, 0.5], ["Al", "4i", 0, 0.4374, 0], ["Al", "4j", 0, 0.0644, 0.5], ["Si", "4j", 0, 0.274, 0.5]], "relaxed_in": "r²SCAN", "before_relaxation": {"source": "a calculated one, made by putting other elements into a structure from the Materials Project or the Crystallography Open Database and relaxing it with the learned potential PET-OMat", "space_group": "Cmmm", "cell": {"a": 4.16, "b": 24.553, "c": 4.15}, "sites": [["Y", "4i", 0, 0.1832, 0], ["Au", "2a", 0, 0, 0], ["Au", "4j", 0, 0.3742, 0.5], ["Al", "4i", 0, 0.436, 0], ["Al", "4j", 0, 0.0643, 0.5], ["Si", "4j", 0, 0.2748, 0.5]]}}, "notes_on_the_results": {"notes": ["The formation energy is relative to hcp Y (ferromagnetic in r²SCAN, unlike the real metal; the moments lower it by about 40 meV per atom), fcc Au, fcc Al and diamond Si.", "The relaxed crystal is itself among the listed phases, one built by analogy with a form of Th₂Au₃Al₄Si₂.", "No lower state came from starting with parallel or opposed spins."]}, "run_times": {"relaxation_and_ground_state": ["Our DFT code, r²SCAN single point, 10 runs (11 atoms): from 10 s (144 k-points, light settings) to 29 s (144 k-points, spin-polarised, light settings) on 4 vCPUs (AMD EPYC), summing to 2.9 min.", "Our DFT code, r²SCAN single point, 4 runs (22 atoms, spin-polarised, light settings): from 14 s (96 k-points) to 17 s (100 k-points) on 16 vCPUs (AMD EPYC), summing to 62 s.", "Our DFT code, r²SCAN relaxation (11 atoms, 243 k-points, 5 steps): 9 s on 16 vCPUs (AMD EPYC).", "Our DFT code, r²SCAN single point with band energies (11 atoms, 200 k-points, bands at 207 k-points): 13 s on 16 vCPUs (AMD EPYC).", "Our DFT code, r²SCAN single point with density of states (11 atoms, 100 k-points, 800-point k-mesh for the density of states): 12 s on 16 vCPUs (AMD EPYC).", "Our DFT code, r²SCAN+SOC single point with density of states (11 atoms, 100 k-points, 800-point k-mesh for the density of states): 25 s on 16 vCPUs (AMD EPYC).", "Together these used 44 vCPU-minutes."]}}